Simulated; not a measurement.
{"formula": "Sc2CrRh5B2", "space_group": "P4/mbm", "property": "plasma frequency and Fermi velocity", "method": {"name": "r²SCAN", "program": "The DFT code and BoltzTraP2 26.3.1", "known_error": "In our tests on 28 metals, its plasma frequencies missed the measured ones by 13% in the median and were mostly too high, most of all in the magnets Fe and FeSn, at 1.7 and 2.6 times the measured."}, "notes": ["BoltzTraP2 interpolated the bands from 478 irreducible k-points. The sums over the Fermi surface are at 300 K, without spin–orbit coupling. The plasma frequency is Drude's, unscreened. All electrons are taken to have one mean free path λ, which isn't calculated. Correlations that make electrons heavier are left out.", "These are the figures of the magnetic order that is given, and can change much with that order.", "The remaining notes are on the crystal's structure and ground state.", "r²SCAN can give a metal moments that are too large, or that the real one lacks, and can choose the wrong order."], "caution": "The crystal's structure or ground state is in some doubt; see the notes after the results.", "values": {"plasma_frequency_eV": 2.35, "rms_fermi_velocity_1e5_m_per_s": 3.04, "resistivity_times_mean_free_path_1e-16_ohm_m2": 31.5, "lowest_plasma_frequency_eV": 1.85, "highest_plasma_frequency_eV": 3.13, "resistivity_times_mean_free_path_along_best_axis_1e-16_ohm_m2": 19.6, "resistivity_times_mean_free_path_along_worst_axis_1e-16_ohm_m2": 45.3}, "structure": {"cell": {"a": 9.343, "c": 3.043}, "sites": [["Sc", "4g", 0.176, 0.676, 0], ["Cr", "2a", 0, 0, 0], ["Rh", "2c", 0, 0.5, 0.5], ["Rh", "8j", 0.0709, 0.22, 0.5], ["B", "4g", 0.3758, 0.8758, 0]], "relaxed_in": "r²SCAN", "starting_structure": "a measured one from the Crystallography Open Database"}, "ground_state": {"method": "r²SCAN", "program": "dft", "energy_above_hull_meV_per_atom": 0, "magnetic_order": "antiferromagnetic"}, "notes_on_the_results": {"notes": ["The plasma frequency is 1.85 eV in the ab plane and 3.13 along c, with a root mean square of 2.35.", "The resistivity times λ is 45.3 × 10⁻¹⁶ Ω m² in the ab plane and 19.6 along c, with a harmonic mean of 31.5.", "The remaining notes are on the crystal's structure and ground state.", "A non-collinear magnetic order, of which none was calculated, is likely to be lower."]}, "run_times": {"this_property": ["r²SCAN single point with band energies, 12 runs (40 atoms, 160 k-points, spin-polarised): from 2.8 min (bands at 34 k-points) to 6.3 min (bands at 160 k-points) on 16 vCPUs (AMD EPYC), summing to 63 min.", "BoltzTraP2, band interpolation and Boltzmann transport, 4 runs (40 atoms): from 4 s (32 bands, 34 irreducible k-points) to 6 s (34 bands, 478 irreducible k-points) on 4 vCPUs (Intel Xeon), summing to 19 s.", "Together these used 17 vCPU-hours."]}}